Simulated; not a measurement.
{"formula": "Rb3HPo", "space_group": "Pm-3m", "property": "refractive index and optical absorption", "method": {"name": "r²SCAN with spin–orbit coupling, by independent particles, with the shift that would give HSE06's gap without the coupling, and without excitons, local fields or phonons", "program": "dft", "known_error": "In our tests it missed 15 measured gaps of compounds of Tl, Pb or Bi by 0.4 eV on average, mostly too low, and eight refractive indices were 4% too high."}, "notes": ["Each transition is smeared by 0.1 eV, which limits how well an onset is placed.", "The remaining notes are on the crystal's structure and ground state.", "Nearly all the compounds of Po from which the hull is built are copies of like elements' compounds, so a missing competing phase is likelier than usual.", "Without spin–orbit coupling, the gap in r²SCAN+rVV10 of a compound of Pb, Bi or Po can be far wider than the real one, as it is in PbTe and Bi₂Te₃.", "With spin–orbit coupling a gap in r²SCAN+rVV10 is usually too narrow, so it needn't be nearer the real one than the gap without."], "caution": "Some of these results are doubtful; see the notes after them.", "values": {"refractive_index_at_long_wavelengths": 2.06, "electronic_permittivity": 4.24, "refractive_index_at_589_nm": 2.29, "abbe_number": null, "onset_of_direct_absorption_at_1_per_μm_eV": 2.34, "onset_above_band_gap_eV": 0.03, "onset_of_direct_absorption_at_10_per_μm_eV": 2.98, "direct_absorption_at_589_nm_per_μm": 0, "efficiency_of_an_ideal_solar_cell_0.5_μm_thick_by_direct_absorption_percent": 15.1}, "structure": {"cell": {"a": 5.623}, "sites": [["Rb", "3c", 0, 0.5, 0.5], ["H", "1b", 0.5, 0.5, 0.5], ["Po", "1a", 0, 0, 0]], "relaxed_in": "r²SCAN+rVV10", "starting_structure": "a guess, made by putting other elements into another crystal's structure, with its cell estimated from like compounds, by learned potentials and a fit to DFT's volumes"}, "ground_state": {"method": "r²SCAN+rVV10", "program": "dft", "energy_above_hull_meV_per_atom": 0, "magnetic_order": "none"}, "notes_on_the_results": {"notes": ["Every transition is moved up by 0.18 eV, which without the coupling would make the least direct gap 2.90 eV, as in HSE06. The coupling narrows r²SCAN's least direct gap by 0.59 eV, to 2.13 eV, which the shift makes 2.32 eV. It narrows r²SCAN's band gap by 0.59 eV, and the same change turns the 2.90 eV in HSE06 into 2.32 eV.", "Up to 9 eV, the mean ε₂, smoothed by 0.1 eV, has peaks of 6.3 at 4.0 eV, 5.3 at 5.3 eV and 3.1 at 6.7 eV.", "The index rises by 0.2587 from 656 to 486 nm, for an Abbe number of 5.0, which doesn't count, since the crystal absorbs at or near those wavelengths.", "Sunlight (AM1.5G) offers 8.7 mA/cm² above the band gap of 2.32 eV, of which a film 500 nm thick on a mirror, with no reflection at its front, absorbs 8.1. With only the radiative loss of a perfect absorber with that gap, a film's efficiency would be 15.1%.", "Without the coupling, by the same functional and shift, absorption would reach 1 per μm at 2.91 eV, which is 0.01 eV above its band gap of 2.90 eV; the index at 589 nm would be 2.18; the Abbe number would be 7.8; a film's efficiency would be 5.5%."]}, "run_times": {"this_property": ["r²SCAN single point, 2 runs (5 atoms): 2 s (54 k-points) and 2 s (256 k-points) on 4 vCPUs.", "r²SCAN single point with band energies, 2 runs (5 atoms, 54 k-points): 2 s (bands at 2 k-points) and 4 s (bands at 36 k-points) on 4 vCPUs.", "HSE06 single point with band energies (5 atoms, 54 k-points, bands at 2 k-points): 10 s on 16 vCPUs (Intel Xeon).", "r²SCAN+SOC single point with band energies (5 atoms, 54 k-points, with a search for the band edges over many further k-points): 14 s on 16 vCPUs (Intel Xeon).", "r²SCAN+SOC single point with independent-particle optics (5 atoms, 5×5×5 k-mesh, 30×30×30 k-mesh for the optics, 62 empty bands): 10 min on 16 vCPUs (AMD EPYC).", "r²SCAN single point with independent-particle optics (5 atoms, 5×5×5 k-mesh, 30×30×30 k-mesh for the optics, 31 empty bands): 81 s on 16 vCPUs (Intel Xeon).", "r²SCAN single point with independent-particle optics (5 atoms, 5×5×5 k-mesh, 31 empty bands, k·p interpolation between the k-points): 23 s on 4 vCPUs (Intel Xeon).", "Together these used 3.3 vCPU-hours."]}}